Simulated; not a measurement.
{"formula": "KCuCrSe3", "space_group": "P2_1/m", "property": "band gap", "method": {"name": "HSE06, without phonons or spin–orbit coupling", "program": "dft", "known_error": "In our tests HSE06 left no gap in two magnets that are measured to have one of about 1 eV or more."}, "notes": ["The calculation keeps the crystal's symmetry, so it could miss a gap that needs orbitals or charges to order, or atoms to pair.", "The remaining notes are on the crystal's structure and ground state.", "Without a U, r²SCAN can turn an insulating sulfide or selenide with moments into a metal, as r²SCAN did GaV₄S₈ in our tests, though most such metals had no gap in HSE06 either.", "r²SCAN can give a metal moments that are too large, or that the real one lacks, and can choose the wrong order."], "caution": "The crystal's structure or ground state is in some doubt; see the notes after the results.", "values": {"band_gap_eV": 0.0}, "structure": {"cell": {"a": 8.576, "b": 3.744, "c": 9.451, "beta": 113.37}, "sites": [["K", "2e", 0.222, 0.25, 0.25], ["Cu", "2e", 0.0786, 0.25, 0.5992], ["Cr", "2e", 0.6767, 0.25, 0.15], ["Se", "2e", 0.1271, 0.25, 0.864], ["Se", "2e", 0.5294, 0.25, 0.8593], ["Se", "2e", 0.7709, 0.25, 0.4476]], "relaxed_in": "r²SCAN", "starting_structure": "a calculated one from the Alexandria database"}, "ground_state": {"method": "r²SCAN", "program": "dft", "energy_above_hull_meV_per_atom": 3, "band_gap_eV": 0.0, "magnetic_order": "ferromagnetic", "kind_of_order_is_decided_in_this_method": false}, "notes_on_the_results": {"notes": ["Neither spin has a gap at the Fermi level in HSE06.", "The remaining notes are on the crystal's structure and ground state.", "The magnetic order is undecided, since the lowest states are too close to rank with confidence."]}, "run_times": {"this_property": ["HSE06 single point with band energies (12 atoms, 70 k-points, bands at 10 k-points, spin-polarised): 5.7 min on 16 vCPUs (Intel Xeon).", "HSE06 single point with band energies (12 atoms, 70 k-points, bands at 10 k-points, spin-polarised): 1.7 min on 32 vCPUs (Intel Xeon).", "PBEsol+U single point, 6 runs (12 atoms, 12 k-points, spin-polarised): 8 to 21 s each on 4 vCPUs (Intel Xeon), summing to 1.7 min.", "PBEsol+U search for the lowest filling of the orbitals (12 atoms, 12 k-points, spin-polarised, light settings): 18 s on 4 vCPUs (Intel Xeon).", "Together these used 2.6 vCPU-hours."]}}